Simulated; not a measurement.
{"formula": "Ca3Si8P14", "space_group": "P2_1/c", "property": "point defect", "of": {"defect": "P vacancy", "site": ["P", "4e", 0.1628, 0.5471, 0.8732]}, "method": {"name": "HSE06 supercell at one k-point, with the atoms held where r²SCAN left them after a search in PBEsol, and corrected for its size", "program": "VASP 6.6.1, with our DFT code for the band gap and the permittivities, and pydefect 0.10.1 for the correction", "known_error": "This sort of defect wasn't checked systematically, but donors' levels deeper than 0.1 eV were 0.3 eV from measured ones on average, and anion vacancies' 0.5 eV."}, "notes": ["The remaining notes are on the crystal's structure and ground state.", "The gap in r²SCAN is typically 20 to 30% too narrow, by our tests."], "caution": "Some of these results are doubtful; see the notes after them.", "values": {"host_band_gap_eV": 1.53, "stable_charges": [1, 0, -1], "further_charges_may_be_stable": true, "transition_levels": [{"charges": "+1/0", "above_valence_band_eV": 0.75, "below_conduction_band_eV": 0.78}, {"charges": "0/-1", "above_valence_band_eV": 1.3, "below_conduction_band_eV": 0.23}]}, "structure": {"cell": {"a": 12.176, "b": 13.566, "c": 6.248, "beta": 90.85}, "sites": [["Ca", "2a", 0, 0, 0], ["Ca", "4e", 0.3322, 0.1542, 0.8254], ["Si", "4e", 0.0834, 0.1872, 0.4632], ["Si", "4e", 0.111, 0.6859, 0.0417], ["Si", "4e", 0.3476, 0.5467, 0.8833], ["Si", "4e", 0.3499, 0.6879, 0.3829], ["P", "4e", 0.141, 0.0537, 0.6422], ["P", "4e", 0.1458, 0.1786, 0.129], ["P", "4e", 0.1628, 0.5471, 0.8732], ["P", "4e", 0.167, 0.6736, 0.3871], ["P", "4e", 0.4088, 0.1031, 0.2876], ["P", "4e", 0.4174, 0.5535, 0.2241], ["P", "4e", 0.4244, 0.6795, 0.7165]], "relaxed_in": "r²SCAN", "starting_structure": "a calculated one from the Materials Project"}, "ground_state": {"method": "r²SCAN", "program": "our DFT code", "energy_above_hull_meV_per_atom": 0, "magnetic_order": "none"}, "notes_on_the_results": {"notes": ["Charges from +3 to −3 were calculated, in a supercell of 100 atoms whose images lie 12.5 Å apart. There, at one mean-value k-point, away from Γ, VASP relaxed 22 defect structures with PBEsol, and then, with r²SCAN, the best at each charge that the defect held. A relaxation stops, often at its first step in the second functional, once it is predicted to gain under 4 meV more in the first or 8 meV in the second, and that gain is counted. One that runs out of steps may have up to 50 meV left. The size correction (after Kumagai and Oba) uses a static permittivity of 13.0 to 14.6 by axis. Of three sites it is on the one that is lowest at a charge of +1, by 0.23 and 1.30 eV in PBEsol. Its other charges were started only there, and on another site its levels may differ. Of the seven sites that P has, only three were calculated.", "VASP then ran HSE06 on five of the defect's structures and on the perfect cell, with the atoms held. Those are the states that were stable in r²SCAN or might become so, and the hybrid hasn't tested any other charge. The valence-band top is the perfect cell's highest level, moved by r²SCAN's step from its k-point to the true top, and the gap of 1.5 eV is HSE06's by our DFT code.", "As the Fermi level rises through the gap, the defect's charge seems to go from +1 to 0, then −1. (+1/0) lies 0.75 eV above the valence-band top and 0.78 eV below the conduction-band bottom. (0/−1) lies 1.30 eV above the valence-band top and 0.23 eV below the conduction-band bottom.", "Counting from the valence-band top, the study from r²SCAN's energies, in the same gap, has (+1/0) at 0.71 eV; (0/−1) at 1.32 eV.", "At a charge of +1, one P atom nearby moves 1.2 Å, to lie between two empty sites, and then has 3 Si at 2.27 to 2.44 Å. At a charge of 0, with one unpaired electron and 43% of the atoms' spin on one Si, one P atom nearby moves 1.8 Å, into the empty site (so that the vacancy is then on that atom's site), and then has 2 Si at 2.22 Å. At a charge of −1, its nearest P (at first 2.19 Å away) moves about 0.3 Å inwards, and its 2 nearest Si (at first 2.25 Å away) move by 0.3 to 0.6 Å inwards.", "At a charge of 0 the vacancy has moved from the site that is named to a neighbouring one, which may be of another kind. Only the nearest neighbours are listed, so longer bonds may be left out.", "The study in r²SCAN has these doubts, which the hybrid hasn't tested. A separate search, for the crystal's doping limits, found this defect lower, with a formation energy at the valence-band top of 2.36 eV at a charge of −1, though perhaps on another site. So a stable charge or a level may be missing or wrong here."]}, "run_times": {"this_property": ["Our DFT code, r²SCAN single point (50 atoms, 12 k-points): 9 s on 16 vCPUs (AMD EPYC).", "Our DFT code, HSE06 single point with band energies (50 atoms, 6 k-points, bands at 4 k-points): 3.7 min on 32 vCPUs (AMD EPYC).", "Our DFT code, r²SCAN single point with band energies (50 atoms, 45 k-points, bands at 4 k-points): 20 s on 16 vCPUs (AMD EPYC).", "Our DFT code, r²SCAN DFPT Γ-point phonons, permittivity and Born charges with their ground state (50 atoms, 20 k-points, further k-points of its own for the field's response): 7.1 min on 16 vCPUs (AMD EPYC).", "pydefect, finite-size charge corrections, 27 runs: 2 to 3 s each on 4 vCPUs, summing to 56 s.", "Its runs, timed or not, include those on the perfect crystal, and the semilocal search for the defect's structures."]}}